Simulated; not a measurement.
{"formula": "Ba6IrAu", "space_group": "C2/m", "property": "Mössbauer parameters", "of": {"nucleus": "193Ir"}, "method": {"name": "r²SCAN+rVV10", "program": "our DFT code", "known_error": "In our tests its isomer shifts missed 7 measured ones by 0.12 mm/s on average, of a range of 2.5, but none was in an alloy."}, "notes": ["The parameters are for atoms at rest. They are calculated with harder PAW data than usual. Velocities are for the γ ray of 73 keV. The splitting has the sign of eQVzz, for the ground level's tabulated quadrupole moment Q of +751 mb (Stone, IAEA, INDC(NDS)-0833, 2021).", "The isomer shift is against Ir metal, from the density at the nucleus by a straight line that is fitted to the measured shifts of 7 sites. So few sites make the known error itself unsure, and five of them are complex ions, which we calculated in salts of our own choice. We have compared this nucleus's splitting with measurement in only one oxide, where they agreed.", "Spin–orbit coupling is left out, which can move the gradients at and beside Ir and Au. In our tests it moved some heavy elements' by next to nothing, and Bi's in Bi₂Se₃ by over half.", "In our repeats, our DFT code's and VASP's largest splittings of this nucleus differed by over a quarter in 8 of 34 crystals."], "values": {"sites": {"Ir": {"isomer_shift_mm_per_s": 3.18}}}, "structure": {"cell": {"a": 7.841, "b": 13.635, "c": 7.816, "beta": 107.4}, "sites": [["Ba", "4i", 0.2476, 0, 0.7671], ["Ba", "8j", 0.2288, 0.1553, 0.2414], ["Ir", "2a", 0, 0, 0], ["Au", "2d", 0, 0.5, 0.5]], "relaxed_in": "r²SCAN+rVV10", "starting_structure": "a calculated one from the Alexandria database"}, "ground_state": {"method": "r²SCAN+rVV10", "program": "our DFT code", "energy_above_hull_meV_per_atom": 8, "magnetic_order": "none"}, "notes_on_the_results": {"notes": ["By Löwdin's projections, Ir's d orbitals hold 8.31 electrons, and dxy + dx²−y² − (dxz + dyz)/2 − dz² is 0.00, with z along the axis of Vzz. These counts move charge from anions to cations, so they compare only between sites with like neighbours, and to about 0.03 electron. A positive imbalance makes Vzz more positive, but uneven p orbitals, which aren't counted, often outweigh it."]}, "run_times": {"this_property": ["Our DFT code, r²SCAN+rVV10 single point with electric field gradients, 2 runs (8 atoms, 800 eV cutoff): 87 s (8×8×8 k-mesh) and 2.4 min (972 k-points) on 16 vCPUs (AMD EPYC).", "Our DFT code, r²SCAN+rVV10 single point (8 atoms, 240 k-points): 22 s on 16 vCPUs (AMD EPYC).", "Together these used 67 vCPU-minutes."]}}